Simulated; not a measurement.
{"formula": "CoNiZn4", "space_group": "Cmmm", "property": "orbital make-up of the electronic states", "method": {"name": "r²SCAN, with Löwdin's projections of the states", "program": "our DFT code", "known_error": "In our tests on 61 crystals, our DFT code and VASP agreed within 0.05 eV on a centre and 1 point on a share nine times in ten, but another choice of orbitals often changes a share by 10 to 60% of itself, and typically moves a centre by 0.1 eV, or by 0.3 for an early metal's d and 0.7 for a metal's p."}, "notes": ["Our DFT code projects the states on free atoms' orbitals, made orthogonal by Löwdin's method, and our own script averages over energy, so counts and shares are approximate.", "A shell's centre is the mean energy of the middle 80% of its filled states, over all its element's atoms, and its marks are the means around their 10% and 90% points. Its count includes its share of the bonds, so a formally empty shell has one too.", "In our tests against measurement (in arXiv:1505.05245 and arXiv:2007.11150), r²SCAN put the d states of Zn and Cd 1.6 to 3.2 eV too high.", "Energies are from the Fermi level, and states are counted down to −12 eV, or −17 for Zn 3d. A shell may have gaps between its marks, so its centre is a mean and needn't be a level. Weight in a distant band can pull a mark far out, and the centre too.", "Densities of states are of both spins, and are converged to about 5%, except beside narrow peaks and in dips. Those at the Fermi level are averaged over about 0.1 eV, so beside a steep edge they take in its tail.", "The remaining notes are on the crystal's structure and ground state.", "r²SCAN puts the magnetic metals Cr, Fe and Co too low in energy beside many of their compounds, so one that has been made can seem unstable, most of all where that element is among its competing phases."], "caution": "Some of these results are doubtful; see the notes after them.", "values": {"filled_shells": {"Co 3d": {"electrons_per_atom": 8.2, "centre_eV": -1.56, "lower_mark_eV": -3.3, "upper_mark_eV": -0.5}, "Ni 3d": {"electrons_per_atom": 9.1, "centre_eV": -1.96, "lower_mark_eV": -3.3, "upper_mark_eV": -0.9}, "Zn 3d": {"electrons_per_atom": 10.0, "centre_eV": -7.14, "lower_mark_eV": -7.6, "upper_mark_eV": -6.7}}, "states_at_the_fermi_level_per_eV_per_atom": 0.42, "mean_states_per_eV_per_atom_in_ranges_from_the_fermi_level": {"−1.5 to 0 eV": 0.89, "−0.3 to 0 eV": 0.44, "0 to 0.3 eV": 0.39, "0 to 1.5 eV": 0.36}, "shares_at_the_fermi_level_percent": {"Co 3d": 37, "Ni 3d": 18, "Zn 3d": 2, "the rest": 43}, "states_at_the_fermi_level_per_eV_per_atom_of_its_element": {"Co 3d": 0.94, "Ni 3d": 0.46, "Zn 3d": 0.012}}, "structure": {"cell": {"a": 5.177, "b": 8.217, "c": 4.113}, "sites": [["Co", "2a", 0, 0, 0], ["Ni", "2b", 0.5, 0, 0], ["Zn", "4e", 0.25, 0.25, 0], ["Zn", "4h", 0.2484, 0, 0.5]], "relaxed_in": "r²SCAN", "starting_structure": "a calculated one from the Alexandria database"}, "ground_state": {"method": "r²SCAN", "program": "our DFT code", "energy_above_hull_meV_per_atom": 101, "magnetic_order": "antiferromagnetic", "kind_of_order_is_decided_in_this_method": false}, "notes_on_the_results": {"notes": ["Within 1.5 eV of the Fermi level the density of states, per eV and atom and averaged over about 0.1 eV, is highest (1.81) at the lower end of that range. Within 1.5 eV of the Fermi level it is lowest (0.30) at the upper end of that range.", "The rest of the states lies in shells that aren't named, such as most elements' outer s, or in no orbital, as between the atoms. At the Fermi level it is so large that the named shells are a poor description. Most metals' empty p shells aren't projected on, so their neighbours' counts and shares take in part of that weight.", "The remaining notes are on the crystal's structure and ground state.", "The magnetic order is undecided, since the lowest states are too close to rank with confidence. Only some starts reach its moments, and DFT often gives such a metal moments that the real one lacks, so this one's may not be real."]}, "run_times": {"this_property": ["Our DFT code, r²SCAN single point with density of states (12 atoms, 288 k-points, 1,815-point k-mesh for the density of states, spin-polarised): 83 s on 16 vCPUs (AMD EPYC)."]}}